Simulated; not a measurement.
{"formula": "Mg3MnNi2", "space_group": "Fd-3m", "property": "surface energy and work function", "of": {"face": "(1 0 0)", "terminations": ["2 Mn, with 2 Ni at 0.52 Å beneath it as cut", "2 Ni, with Mg at 0.34 Å beneath it as cut"]}, "method": {"name": "r²SCAN on a slab", "program": "dft", "known_error": "In our r²SCAN tests on four faces of Fe and Ni, work functions were 0.25 to 1.0 eV too low, and Fe's mean surface energy matched measurement; other magnets' are untested."}, "notes": ["The slab was started in the crystal's magnetic order, and no other was tried at the face.", "The surface stress is rough: in our test on one face of a metal, it went from 0.8 to 1.9 N/m with the mesh and the thickness.", "The moments are sizes, for each element's outermost atoms, however deep those lie. Each is within a sphere whose radius is about 0.4 of its atom's shortest bond, so a change in that bond at the face changes the value by that alone.", "The cut breaks 18.3 Mg–Mg (2.98 to 3.23 Å), 18.3 Mg–Ni (2.78 to 2.84 Å), 9.1 Mg–Mn (2.85 Å) and 9.1 Mn–Ni (2.46 Å) bonds per nm², for the two new faces together.", "The slab's two sides differ, so its energy and stress are their means, and any pair of numbers is in the order of the terminations.", "The slab is bare and stoichiometric. A learned potential (PET-OMat) chose its cut and starting positions, from which r²SCAN relaxed it, with its middle held. A reconstruction may have been missed, and no other thickness was tried.", "The remaining notes are on the crystal's structure and ground state.", "r²SCAN can give a metal moments that are too large, or that the real one lacks, and can choose the wrong order."], "caution": "The crystal's structure or ground state is in some doubt; see the notes after the results.", "structure": {"origin_choice": 2, "cell": {"a": 11.458}, "sites": [["Mg", "48f", 0.4255, 0.125, 0.125], ["Mn", "16c", 0, 0, 0], ["Ni", "32e", 0.2048, 0.2048, 0.2048]], "relaxed_in": "r²SCAN", "starting_structure": "a calculated one from the Materials Project", "slab": {"atoms": 48, "thickness_A": 11.5, "surface_cell": {"a": 8.1, "b": 8.1, "gamma": 90.0}}}, "values": {"mean_surface_energy_J_per_m2": 1.42, "work_function_eV": [3.94, 3.95], "mean_tensile_surface_stress_averaged_over_directions_N_per_m": 0.5, "outer_atoms_move_out_from_slab_middle_A": [{"Mn": 0.06}, {"Ni": -0.24}], "moment_within_spheres_of_topmost_atoms_μB": [{"Mn": 4.0, "Ni": 0.47}, {"Mn": 3.33, "Ni": 0.56}], "their_moment_within_spheres_in_the_crystal_μB": [{"Mn": 3.39, "Ni": 0.4}, {"Mn": 3.39, "Ni": 0.4}]}, "ground_state": {"method": "r²SCAN", "program": "dft", "energy_above_hull_meV_per_atom": 0, "magnetic_order": "ferromagnetic", "kind_of_order_is_decided_in_this_method": false}, "notes_on_the_results": {"notes": ["Another cut of this face gives 1.41 J/m².", "The remaining notes are on the crystal's structure and ground state.", "The magnetic order is undecided, since the lowest states are too close to rank with confidence."]}, "run_times": {"this_property": ["The learned potential PET-OMat, first guess at the structure, which DFT may not use (24 atoms): 9 s on 4 vCPUs (AMD EPYC).", "The learned potential PET-OMat, screening and relaxations of candidate slabs, 3 runs (at most 96 atoms): from 49 s (1 face) to 2.1 min (6 faces) on 16 vCPUs, summing to 4.7 min.", "r²SCAN relaxation in a fixed cell, 5 runs (spin-polarised, cell with vacuum): from 53 s (48 atoms, 25 k-points, 4 steps) to 9.8 min (72 atoms, 20 k-points, 5 steps) on 16 vCPUs, summing to 17 min.", "r²SCAN relaxation in a fixed cell (96 atoms, 15 k-points, spin-polarised, cell with vacuum, 4 steps): 11 s on one H100 GPU.", "r²SCAN single point, 3 runs (spin-polarised): from 3.4 min (48 atoms, 49 k-points, cell with vacuum) to 12 min (24 atoms, 560 k-points) on 4 vCPUs, summing to 27 min.", "r²SCAN single point, 8 runs (spin-polarised): from 80 s (48 atoms, 49 k-points, cell with vacuum) to 11 min (72 atoms, 35 k-points, cell with vacuum) on 16 vCPUs, summing to 34 min.", "Together these used 16 vCPU-hours and 11 s of an H100.", "These runs were for 6 cuts of its faces together."]}}